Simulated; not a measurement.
{"formula": "BaTiSe3", "space_group": "P6_3/mmc", "property": "pair of antisites", "of": {"defect": "Ba and Ti on each other's sites", "charge": 0}, "method": {"name": "r²SCAN+rVV10 supercell, relaxed in a fixed cell", "program": "dft", "known_error": "It wasn't checked against measurement; in our tests larger cells changed it by up to 0.52 eV, and may change it by more where the two atoms aren't neighbours or leave their sites."}, "values": {"energy_to_exchange_two_nearby_atoms_eV": null}, "structure": {"cell": {"a": 7.028, "c": 6.008}, "sites": [["Ba", "2c", "1/3", "2/3", 0.25], ["Ti", "2a", 0, 0, 0], ["Se", "6h", 0.8306, 0.6612, 0.25]], "relaxed_in": "r²SCAN+rVV10", "starting_structure": "a calculated one from the Materials Project"}, "ground_state": {"method": "r²SCAN+rVV10", "program": "dft", "energy_above_hull_meV_per_atom": 5, "magnetic_order": "none"}, "notes_on_the_results": {"notes": ["Its energy isn't settled. One Ba lies 6.1 Å away, about as far as the supercell reaches, yet its bond to one Se, which is 5.0 Å from the defect, goes from 3.93 to 4.28 Å. So the distortion may be that of the defect and its copies together, and a lone one's may differ. The crystal itself has a lower form, into which the defect lets it relax. With both atoms back on their own sites, the supercell of 60 atoms relaxes to 11 meV per atom under the crystal, or 0.66 eV in all. There Ti has moved furthest, by 0.63 Å, and to within 0.1 Å the space group is Cmc2_1. In a supercell of 60 atoms that repeats every 12.0 Å, the calculation gave 4.23 eV for the exchange of Ba–Ti (6.06 Å). The swap is set against the supercell relaxed without it, which lies 0.66 eV under the undistorted crystal. A lone swap's energy in this crystal may be very different, so nothing here counts as a value. A learned potential (PET-OMat) finds the crystal itself ready to distort, as DFT does, so DFT started from the undistorted crystal. Other minima weren't looked for, and one may be lower. Ba–Ti (4.33 Å) doesn't count, since on relaxing one of the two atoms goes back to its own site."]}, "run_times": {"this_property": ["The learned potential PET-OMat, relaxations of a supercell with an antisite pair, 2 runs (60 atoms, 1 defect position): 36 to 50 s each on 16 vCPUs (AMD EPYC).", "r²SCAN+rVV10 relaxation in a fixed cell, 3 runs (60 atoms, 3×3×3 k-mesh): from 3.3 min (9 steps) to 7.6 min (32 steps) on 16 vCPUs (AMD EPYC), summing to 17 min.", "r²SCAN+rVV10 single point, 7 runs: from 11 s (10 atoms, 750 k-points) to 3.6 min (60 atoms, 5×5×5 k-mesh) on 16 vCPUs (AMD EPYC), summing to 16 min.", "r²SCAN+rVV10 single point (10 atoms, 162 k-points): 16 s on 4 vCPUs (AMD EPYC).", "Together these used 9.2 vCPU-hours.", "Its runs, timed or not, include those on the perfect crystal."]}}